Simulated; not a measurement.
{"series": "A radical breaks one of a surface atom's bonds (the etchant: H; the surface: Ge(110), with one F on each top Ge atom; the site: 1; the atom's end groups at first: F; the atom that the radical attacks: the reacting one; the kind of bond: one to the solid; the earlier steps' gas: F₂)", "what_changes": "the number of earlier steps on that atom, and where an atom has unlike bonds the one that breaks", "about": "These values are gathered from the members' own records, and the series may have further members that aren't given here. A pair of members is compared in the methods that have both. The methods disagree on it if two put it in opposite orders, each by more than any stated margin, and it's otherwise too close to tell if one is within that margin. Signs are counted likewise. A percentage is null where the mean size is within the margin. Agreement between methods doesn't show that they're right.", "quantities": [{"quantity": "the largest rise on the whole way from the reactants to the products, any desorption included, in eV", "methods_and_checks": [{"for": ["0, (*Ge)(*GeF)₂GeF, bond to *Ge (a back bond)", "1, (*Ge)(*GeF)GeF₂, bond to *GeF (a chain bond)", "2, (*Ge)GeF₃, bond to *Ge (a back bond)"], "about": "Plane-wave PAW DFT on slabs in the DFT code, with no zero-point terms. A learned potential proposed the structures, r²SCAN+rVV10 converged them, and any other method is a single point on those. For five abstractions of H from silanes and germane by H or Br atoms in the gas, whose measured activation energies are 0.03 to 0.22 eV, r²SCAN+rVV10 and HSE06-D3(BJ) gave no barrier, and CCSD(T) on r²SCAN+rVV10's paths was 67% too low, so all missed our mark. The highest step of one atom's removal didn't predict the measured activation energies of eight whole etches of Si and SiO₂, and missed our mark. Three of those, all by halogens or their atoms, had a stage for which no path to a stable product was found, and the other five were off by 0.8 eV on average (about 80%). RPBE has no dispersion term, so can put a state that dispersion binds, as it does a large adsorbed molecule, far too high. The methods' agreement is therefore also counted without it. A value “on a cluster” is a hybrid's on the slab, corrected to the named method on a cluster that is cut from it, and so isn't independent of that hybrid's."}, {"for": ["0, (*Ge)(*GeF)₂GeF, bond to *GeF (a chain bond)", "1, (*Ge)(*GeF)GeF₂, bond to *Ge (a back bond)"], "about": "Plane-wave PAW DFT on slabs in the DFT code, with no zero-point terms. A learned potential proposed the structures, r²SCAN+rVV10 converged them, and any other method is a single point on those. For five abstractions of H from silanes and germane by H or Br atoms in the gas, whose measured activation energies are 0.03 to 0.22 eV, r²SCAN+rVV10 and HSE06-D3(BJ) gave no barrier, and CCSD(T) on r²SCAN+rVV10's paths was 67% too low, so all missed our mark. The highest step of one atom's removal didn't predict the measured activation energies of eight whole etches of Si and SiO₂, and missed our mark. Three of those, all by halogens or their atoms, had a stage for which no path to a stable product was found, and the other five were off by 0.8 eV on average (about 80%). RPBE has no dispersion term, so can put a state that dispersion binds, as it does a large adsorbed molecule, far too high. The methods' agreement is therefore also counted without it."}], "members": [{"member": "0, (*Ge)(*GeF)₂GeF, bond to *Ge (a back bond)", "note": "No saddle was found. Its own record lists a doubt.", "r²SCAN+rVV10": 0.0}, {"member": "0, (*Ge)(*GeF)₂GeF, bond to *GeF (a chain bond)", "note": "No path was found. A search for the etchant's first reaction there has a record of its own."}, {"member": "1, (*Ge)(*GeF)GeF₂, bond to *Ge (a back bond)", "note": "No path was found. A search for the etchant's first reaction there has a record of its own. Earlier steps pressed their atoms into a tight place, and the value includes the relief of any strain there."}, {"member": "1, (*Ge)(*GeF)GeF₂, bond to *GeF (a chain bond)", "note": "No saddle was found. Its own record lists a doubt. Earlier steps pressed their atoms into a tight place, and the value includes the relief of any strain there.", "r²SCAN+rVV10": 0.0}, {"member": "2, (*Ge)GeF₃, bond to *Ge (a back bond)", "note": "Its own record lists a doubt. Earlier steps left its group in a pit, and the value includes the relief of any strain there. Its path was found by leading the etchant in along one line, and a free one may react elsewhere first.", "r²SCAN+rVV10": 0.71, "HSE06-D3(BJ)": 0.62, "rev-vdW-DF2": 0.47, "RPBE": 0.52, "ωB97M-V on a cluster": 0.71}]}, {"quantity": "the reaction energy, in eV", "methods_and_checks": [{"for": ["0, (*Ge)(*GeF)₂GeF, bond to *Ge (a back bond)", "1, (*Ge)(*GeF)GeF₂, bond to *GeF (a chain bond)", "2, (*Ge)GeF₃, bond to *Ge (a back bond)"], "about": "Plane-wave PAW DFT on slabs in the DFT code, with no zero-point terms. A learned potential proposed the structures, r²SCAN+rVV10 converged them, and any other method is a single point on those. For five abstractions of H from silanes and germane by H or Br atoms in the gas, whose measured activation energies are 0.03 to 0.22 eV, r²SCAN+rVV10 and HSE06-D3(BJ) gave no barrier, and CCSD(T) on r²SCAN+rVV10's paths was 67% too low, so all missed our mark. The highest step of one atom's removal didn't predict the measured activation energies of eight whole etches of Si and SiO₂, and missed our mark. Three of those, all by halogens or their atoms, had a stage for which no path to a stable product was found, and the other five were off by 0.8 eV on average (about 80%). RPBE has no dispersion term, so can put a state that dispersion binds, as it does a large adsorbed molecule, far too high. The methods' agreement is therefore also counted without it. A value “on a cluster” is a hybrid's on the slab, corrected to the named method on a cluster that is cut from it, and so isn't independent of that hybrid's."}, {"for": ["0, (*Ge)(*GeF)₂GeF, bond to *GeF (a chain bond)", "1, (*Ge)(*GeF)GeF₂, bond to *Ge (a back bond)"], "about": "Plane-wave PAW DFT on slabs in the DFT code, with no zero-point terms. A learned potential proposed the structures, r²SCAN+rVV10 converged them, and any other method is a single point on those. For five abstractions of H from silanes and germane by H or Br atoms in the gas, whose measured activation energies are 0.03 to 0.22 eV, r²SCAN+rVV10 and HSE06-D3(BJ) gave no barrier, and CCSD(T) on r²SCAN+rVV10's paths was 67% too low, so all missed our mark. The highest step of one atom's removal didn't predict the measured activation energies of eight whole etches of Si and SiO₂, and missed our mark. Three of those, all by halogens or their atoms, had a stage for which no path to a stable product was found, and the other five were off by 0.8 eV on average (about 80%). RPBE has no dispersion term, so can put a state that dispersion binds, as it does a large adsorbed molecule, far too high. The methods' agreement is therefore also counted without it."}], "members": [{"member": "0, (*Ge)(*GeF)₂GeF, bond to *Ge (a back bond)", "note": "Its own record lists a doubt.", "r²SCAN+rVV10": -1.37, "HSE06-D3(BJ)": -1.19, "rev-vdW-DF2": -1.52, "RPBE": -1.29, "ωB97M-V on a cluster": -1.32}, {"member": "0, (*Ge)(*GeF)₂GeF, bond to *GeF (a chain bond)", "note": "Its value was withheld. A search for the etchant's first reaction there has a record of its own."}, {"member": "1, (*Ge)(*GeF)GeF₂, bond to *Ge (a back bond)", "note": "Its own record lists a doubt. A search for the etchant's first reaction there has a record of its own. Earlier steps pressed their atoms into a tight place, and the value includes the relief of any strain there.", "r²SCAN+rVV10": -1.95, "HSE06-D3(BJ)": -1.98, "rev-vdW-DF2": -2.26, "RPBE": -2.45}, {"member": "1, (*Ge)(*GeF)GeF₂, bond to *GeF (a chain bond)", "note": "Its own record lists a doubt. Earlier steps pressed their atoms into a tight place, and the value includes the relief of any strain there. It's to the lowest product found. The path's own is -1.54 eV in r²SCAN+rVV10.", "r²SCAN+rVV10": -1.61, "HSE06-D3(BJ)": -1.49, "rev-vdW-DF2": -1.76, "RPBE": -1.31}, {"member": "2, (*Ge)GeF₃, bond to *Ge (a back bond)", "note": "Its own record lists a doubt. Earlier steps left its group in a pit, and the value includes the relief of any strain there.", "r²SCAN+rVV10": -1.58, "HSE06-D3(BJ)": -1.84, "rev-vdW-DF2": -2.09, "RPBE": -3.31, "ωB97M-V on a cluster": -1.85}], "agreement": {"margin": 0.03, "all methods but RPBE and ωB97M-V on a cluster": {"on_each_member's_sign": {"agree": 4, "disagree": 0}, "on_each_pair's_order": {"agree": 5, "disagree": 0, "too_close_to_tell": 1}}, "all methods": {"on_each_member's_sign": {"agree": 4, "disagree": 0}, "on_each_pair's_order": {"agree": 3, "disagree": 1, "too_close_to_tell": 2}}, "HSE06-D3(BJ) against r²SCAN+rVV10": {"on_each_member's_sign": {"agree": 4, "disagree": 0}, "on_each_pair's_order": {"agree": 5, "disagree": 0, "too_close_to_tell": 1}, "mean_difference": 0.0025, "mean_absolute_difference_as_percent_of_the_mean_size": 9.1, "mean_absolute_difference_in_changes_between_members_as_percent_of_their_mean_size": 83.1}, "rev-vdW-DF2 against r²SCAN+rVV10": {"on_each_member's_sign": {"agree": 4, "disagree": 0}, "on_each_pair's_order": {"agree": 5, "disagree": 0, "too_close_to_tell": 1}, "mean_difference": -0.28, "mean_absolute_difference_as_percent_of_the_mean_size": 17.2, "mean_absolute_difference_in_changes_between_members_as_percent_of_their_mean_size": 70.1}, "RPBE against r²SCAN+rVV10": {"on_each_member's_sign": {"agree": 4, "disagree": 0}, "on_each_pair's_order": {"agree": 3, "disagree": 1, "too_close_to_tell": 2}, "mean_difference": -0.463, "mean_absolute_difference_as_percent_of_the_mean_size": 40.1, "mean_absolute_difference_in_changes_between_members_as_percent_of_their_mean_size": 376.8}, "ωB97M-V on a cluster against r²SCAN+rVV10": {"on_each_member's_sign": {"agree": 2, "disagree": 0}, "on_each_pair's_order": {"agree": 1, "disagree": 0}, "mean_difference": -0.11, "mean_absolute_difference_as_percent_of_the_mean_size": 10.8, "mean_absolute_difference_in_changes_between_members_as_percent_of_their_mean_size": 152.4}}}]}